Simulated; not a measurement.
{"formula": "Fe2SiS4", "space_group": "Pnma", "property": "electric field gradients and quadrupole couplings", "method": {"name": "r²SCAN", "program": "dft", "known_error": "In our tests on 74 crystals, none a known magnet or with a U, 83 quadrupole couplings lay typically 10% from the measured ones, but small ones can be far off, and in four salts with nearly degenerate d orbitals Fe's Mössbauer splittings were mostly 1.6 to 3 times too large."}, "notes": ["The gradients are for atoms at rest. Vzz is the tensor's principal value of largest size. A coupling is the size of eQVzz/h, for the isotope's tabulated quadrupole moment Q (Stone, IAEA, INDC(NDS)-0833, 2021). A site's number counts its element's sites in the structure's order.", "The gradients are those of the magnetic state, whose order, uneven filling of the orbitals or slight distortion can give a site a gradient or an asymmetry that the structure's symmetry forbids. Where it makes a site's atoms differ, the largest is given. An NQR line leaves out the hyperfine field of that order, which would split it.", "The remaining notes are on the crystal's structure and ground state.", "r²SCAN's large moments can open a gap in a chalcogenide or pnictide of Fe, Co or Ni that is really a metal, as FeSe is, though a real gap may also be over twice as wide.", "r²SCAN can choose the wrong magnetic order, or give one to a crystal that really has none."], "caution": "Some of these results are doubtful; see the notes after them.", "structure": {"cell": {"a": 12.31, "b": 7.134, "c": 5.802}, "sites": [["Fe", "4a", 0, 0, 0], ["Fe", "4c", 0.2283, 0.25, 0.4886], ["Si", "4c", 0.4122, 0.25, 0.9092], ["S", "4c", 0.0717, 0.25, 0.7396], ["S", "4c", 0.4083, 0.25, 0.2741], ["S", "8d", 0.1661, 0.5144, 0.2518]], "relaxed_in": "r²SCAN", "starting_structure": "a measured one from the Crystallography Open Database"}, "values": {"sites": {"Fe1": {"Vzz_1e21_V_per_m2": 15.0, "asymmetry": 0.75}, "Fe2": {"Vzz_1e21_V_per_m2": -14.0, "asymmetry": 0.88}, "Si": {"Vzz_1e21_V_per_m2": -0.44, "asymmetry": 0.28}, "S1": {"Vzz_1e21_V_per_m2": 7.86, "asymmetry": 0.46, "Vzz_axis": "towards a neighbouring Si", "isotope": "33S", "quadrupole_coupling_size_MHz": 13.2, "highest_NQR_line_MHz": 6.82}, "S2": {"Vzz_1e21_V_per_m2": 10.3, "asymmetry": 0.08, "Vzz_axis": "along c (towards a neighbouring Si)", "isotope": "33S", "quadrupole_coupling_size_MHz": 17.3, "highest_NQR_line_MHz": 8.67}, "S3": {"Vzz_1e21_V_per_m2": 7.88, "asymmetry": 0.38, "Vzz_axis": "towards a neighbouring Si", "isotope": "33S", "quadrupole_coupling_size_MHz": 13.2, "highest_NQR_line_MHz": 6.77}}}, "ground_state": {"method": "r²SCAN", "program": "dft", "energy_above_hull_meV_per_atom": 37, "magnetic_order": "antiferromagnetic"}, "notes_on_the_results": {"notes": ["By Löwdin's projections, S1's p orbital along the axis of Vzz holds 1.40 electrons, and the two across it 1.70 each on average; S2's p orbital along the axis of Vzz holds 1.39 electrons, and the two across it 1.72 each on average; S3's p orbital along the axis of Vzz holds 1.40 electrons, and the two across it 1.70 each on average. These counts move charge from anions to cations, so they compare only between sites with like neighbours, and to about 0.03 electron. In our tests such counts followed large changes of a gradient, but not always those of about 10%.", "Where the asymmetry is near 1, Vzz's sign and axis say little.", "The remaining notes are on the crystal's structure and ground state.", "Learned potentials relaxed some other structures of this formula and put them higher, and DFT didn't calculate them, so one may still be lower."]}, "run_times": {"this_property": ["r²SCAN single point with electric field gradients (28 atoms, 80 k-points, spin-polarised): 60 s on 16 vCPUs (AMD EPYC).", "r²SCAN single point (28 atoms, 80 k-points, spin-polarised): 1.9 min on 16 vCPUs (Intel Xeon).", "Together these used 46 vCPU-minutes."]}}